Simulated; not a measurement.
{"series": "Permittivity and gap: perovskite SrTiO₃ with 1 M for Ti in 8 formula units, stress-free", "what_changes": "M", "about": "These values are gathered from the members' own records, and the series may have further members that aren't given here. A pair of members is compared in the methods that have both. The methods disagree on it if two put it in opposite orders, each by more than any stated margin, and it's otherwise too close to tell if one is within that margin. Signs are counted likewise. A percentage is null where the mean size is within the margin. Agreement between methods doesn't show that they're right.", "quantities": [{"quantity": "1000 over the mean static permittivity", "methods_and_checks": ["DFT in VASP at 0 K, in small ordered cells, from structures that the learned potential PET-MAD proposed. Each functional has its own relaxations. A ferroelectric cell's permittivity is that of one frozen domain. So a dopant or strain that makes it more polar can lower it here, and yet raise it at room temperature, by bringing the Curie point nearer. No such permittivity has a check against measurements. Of the checks against measurements that bear on such cells, r²SCAN+rVV10 passed 2 and missed 3, as the members' records say. It missed the check of changes with doping and alloying. A doped cell is one arrangement in one shape of cell, either of which can decide the sign of a change. Undoped SrTiO₃ is slightly ferroelectric here in r²SCAN+rVV10 and PBEsol, but not in the LDA, so a change that undoes this can raise its permittivity. The real crystal isn't polar even when cold, because of its ions' quantum motion, which is left out here."], "members": [{"member": "C", "note": "By formal charges, its ions' shifts give a polarisation in µC/cm² of 32.8 in r²SCAN+rVV10, 34 in PBEsol and 31.6 in the LDA. Its own record lists a doubt.", "r²SCAN+rVV10": 9.8, "PBEsol": 9.0, "LDA": 10.8}, {"member": "Ce", "note": "By formal charges, its ions' shifts give a polarisation in µC/cm² of 23.7 in r²SCAN+rVV10, 25.6 in PBEsol and 23.2 in the LDA. Its own record lists a doubt.", "r²SCAN+rVV10": 19.6, "PBEsol": 20.4, "LDA": 19.7}, {"member": "Ge", "note": "By formal charges, its ions' shifts give a polarisation in µC/cm² of 0 in r²SCAN+rVV10, 2.7 in PBEsol and 0 in the LDA. Its own record lists a doubt.", "r²SCAN+rVV10": 2.0, "PBEsol": 0.8, "LDA": 4.0}, {"member": "Hf", "note": "By formal charges, its ions' shifts give a polarisation in µC/cm² of 14.1 in r²SCAN+rVV10, 16.9 in PBEsol and 12.5 in the LDA. Its own record lists a doubt.", "r²SCAN+rVV10": 9.0, "PBEsol": 10.7, "LDA": 7.8}, {"member": "Si", "note": "Its own record lists a doubt.", "r²SCAN+rVV10": 3.0, "PBEsol": 1.5, "LDA": 5.0}, {"member": "Sn", "note": "By formal charges, its ions' shifts give a polarisation in µC/cm² of 10.9 in r²SCAN+rVV10, 13.8 in PBEsol and 6.9 in the LDA. Its own record lists a doubt.", "r²SCAN+rVV10": 6.5, "PBEsol": 8.5, "LDA": 3.8}, {"member": "Zr", "note": "By formal charges, its ions' shifts give a polarisation in µC/cm² of 15.5 in r²SCAN+rVV10, 18 in PBEsol and 13.9 in the LDA. Its own record lists a doubt.", "r²SCAN+rVV10": 10.2, "PBEsol": 11.4, "LDA": 9.1}], "agreement": {"margin": 0.4, "all methods": {"on_each_member's_sign": {"agree": 7, "disagree": 0}, "on_each_pair's_order": {"agree": 17, "disagree": 3, "too_close_to_tell": 1}}, "PBEsol against r²SCAN+rVV10": {"on_each_member's_sign": {"agree": 7, "disagree": 0}, "on_each_pair's_order": {"agree": 19, "disagree": 1, "too_close_to_tell": 1}, "mean_difference": 0.314, "mean_absolute_difference_as_percent_of_the_mean_size": 15.3, "mean_absolute_difference_in_changes_between_members_as_percent_of_their_mean_size": 26.0}, "LDA against r²SCAN+rVV10": {"on_each_member's_sign": {"agree": 7, "disagree": 0}, "on_each_pair's_order": {"agree": 18, "disagree": 1, "too_close_to_tell": 2}, "mean_difference": 0.0143, "mean_absolute_difference_as_percent_of_the_mean_size": 16.8, "mean_absolute_difference_in_changes_between_members_as_percent_of_their_mean_size": 32.1}}}, {"quantity": "the permittivity between fields of ±1 MV/cm along the most polarisable axis", "methods_and_checks": ["DFT in VASP at 0 K, in small ordered cells, from structures that the learned potential PET-MAD proposed. Each functional has its own relaxations. Of the checks against measurements that bear on such cells, r²SCAN+rVV10 passed none and missed 1, as the members' records say. A doped cell is one arrangement in one shape of cell, either of which can decide the sign of a change."], "members": [{"member": "C", "note": "Its own record lists a doubt.", "r²SCAN+rVV10": 105.0, "PBEsol": 114.0, "LDA": 91.1}, {"member": "Ce", "note": "Its own record lists a doubt.", "r²SCAN+rVV10": 55.3, "PBEsol": 52.5, "LDA": 52.1}, {"member": "Ge", "note": "The field switches it in PBEsol. Its own record lists a doubt.", "r²SCAN+rVV10": 172.0, "PBEsol": 198.0, "LDA": 153.0}, {"member": "Hf", "note": "The field switches it in every functional. Its own record lists a doubt.", "r²SCAN+rVV10": 225.0, "PBEsol": 241.0, "LDA": 208.0}, {"member": "Si", "note": "Its own record lists a doubt.", "r²SCAN+rVV10": 174.0, "PBEsol": 194.0, "LDA": 146.0}, {"member": "Sn", "note": "The field switches it in every functional. Its own record lists a doubt.", "r²SCAN+rVV10": 205.0, "PBEsol": 217.0, "LDA": 182.0}, {"member": "Zr", "note": "The field switches it in every functional. Its own record lists a doubt.", "r²SCAN+rVV10": 233.0, "PBEsol": 248.0, "LDA": 214.0}], "agreement": {"margin": 6.4, "all methods": {"on_each_member's_sign": {"agree": 7, "disagree": 0}, "on_each_pair's_order": {"agree": 19, "disagree": 0, "too_close_to_tell": 2}}, "PBEsol against r²SCAN+rVV10": {"on_each_member's_sign": {"agree": 7, "disagree": 0}, "on_each_pair's_order": {"agree": 20, "disagree": 0, "too_close_to_tell": 1}, "mean_difference": 13.6, "mean_absolute_difference_as_percent_of_the_mean_size": 8.6, "mean_absolute_difference_in_changes_between_members_as_percent_of_their_mean_size": 13.9}, "LDA against r²SCAN+rVV10": {"on_each_member's_sign": {"agree": 7, "disagree": 0}, "on_each_pair's_order": {"agree": 19, "disagree": 0, "too_close_to_tell": 2}, "mean_difference": -17.6, "mean_absolute_difference_as_percent_of_the_mean_size": 10.5, "mean_absolute_difference_in_changes_between_members_as_percent_of_their_mean_size": 11.7}}}, {"quantity": "the gap, in eV", "methods_and_checks": ["DFT in VASP at 0 K, in small ordered cells, from structures that the learned potential PET-MAD proposed. Each functional has its own relaxations, but for the hybrids and any G₀W₀, which are on the r²SCAN+rVV10 structures. Of the checks against measurements that bear on such cells, HSE06 passed 1 and missed none, as the members' records say. A doped cell is one arrangement in one shape of cell, either of which can decide the sign of a change."], "members": [{"member": "C", "note": "Its own record lists a doubt.", "r²SCAN+rVV10": 2.51, "PBEsol": 2.14, "LDA": 2.1, "HSE06": 3.66, "dielectric-dependent hybrid": 3.8}, {"member": "Ce", "note": "Its own record lists a doubt.", "r²SCAN+rVV10": 2.73, "PBEsol": 2.47, "LDA": 2.33, "HSE06": 4.0, "dielectric-dependent hybrid": 4.08}, {"member": "Ge", "note": "Its own record lists a doubt.", "r²SCAN+rVV10": 2.36, "PBEsol": 2.02, "LDA": 2.03, "HSE06": 3.49, "dielectric-dependent hybrid": 3.46}, {"member": "Hf", "note": "Its own record lists a doubt.", "r²SCAN+rVV10": 2.61, "PBEsol": 2.28, "LDA": 2.16, "HSE06": 3.74, "dielectric-dependent hybrid": 3.77}, {"member": "Si", "note": "Its own record lists a doubt.", "r²SCAN+rVV10": 2.25, "PBEsol": 1.89, "LDA": 1.91, "HSE06": 3.36, "dielectric-dependent hybrid": 3.33}, {"member": "Sn", "note": "Its own record lists a doubt.", "r²SCAN+rVV10": 2.54, "PBEsol": 2.22, "LDA": 2.08, "HSE06": 3.67, "dielectric-dependent hybrid": 3.7}, {"member": "Zr", "note": "Its own record lists a doubt.", "r²SCAN+rVV10": 2.64, "PBEsol": 2.3, "LDA": 2.19, "HSE06": 3.77, "dielectric-dependent hybrid": 3.81}], "agreement": {"margin": 0.02, "all methods": {"on_each_member's_sign": {"agree": 7, "disagree": 0}, "on_each_pair's_order": {"agree": 17, "disagree": 2, "too_close_to_tell": 2}}, "PBEsol against r²SCAN+rVV10": {"on_each_member's_sign": {"agree": 7, "disagree": 0}, "on_each_pair's_order": {"agree": 20, "disagree": 0, "too_close_to_tell": 1}, "mean_difference": -0.331, "mean_absolute_difference_as_percent_of_the_mean_size": 13.2, "mean_absolute_difference_in_changes_between_members_as_percent_of_their_mean_size": 20.0}, "LDA against r²SCAN+rVV10": {"on_each_member's_sign": {"agree": 7, "disagree": 0}, "on_each_pair's_order": {"agree": 20, "disagree": 0, "too_close_to_tell": 1}, "mean_difference": -0.406, "mean_absolute_difference_as_percent_of_the_mean_size": 16.1, "mean_absolute_difference_in_changes_between_members_as_percent_of_their_mean_size": 31.4}, "HSE06 against r²SCAN+rVV10": {"on_each_member's_sign": {"agree": 7, "disagree": 0}, "on_each_pair's_order": {"agree": 20, "disagree": 0, "too_close_to_tell": 1}, "mean_difference": 1.15, "mean_absolute_difference_as_percent_of_the_mean_size": 45.6, "mean_absolute_difference_in_changes_between_members_as_percent_of_their_mean_size": 24.8}, "dielectric-dependent hybrid against r²SCAN+rVV10": {"on_each_member's_sign": {"agree": 7, "disagree": 0}, "on_each_pair's_order": {"agree": 18, "disagree": 2, "too_close_to_tell": 1}, "mean_difference": 1.19, "mean_absolute_difference_as_percent_of_the_mean_size": 47.1, "mean_absolute_difference_in_changes_between_members_as_percent_of_their_mean_size": 57.1}}}]}